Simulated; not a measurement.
{"formula": "Ta8CN7", "space_group": "Fm-3m", "property": "core-level shift in X-ray photoemission", "of": {"line": "C 1s", "reference": "graphite, in space group 194"}, "method": {"name": "r²SCAN without spin–orbit coupling, with a core electron lifted to the Fermi level on one atom in a supercell of 64 atoms, and the valence electrons relaxed (ΔSCF). Our own script subtracts the reference crystal's result", "program": "VASP 6.6.1", "known_error": "In our tests on 43 lines of metals it missed the measured shifts by 0.3 eV on average, and Pd's and Pt's in intermetallics were about 0.6 too high."}, "notes": ["A positive shift is a higher binding energy than the reference's. The initial-state part is from the level's depth in the ground state, and the screening part is positive where the hole is screened less well than in the reference. Satellites, vibrations and surfaces are left out.", "The level's depth is from the crystal's own cell, and the screening part from two runs of the supercell with the same settings, with the hole and without. There the hole's atom is a species of its own, and the others may have softer PAW files.", "The reference was calculated at its measured structure."], "structure": {"cell": {"a": 8.817}, "sites": [["Ta", "8c", 0.25, 0.25, 0.25], ["Ta", "24e", 0.2426, 0, 0], ["C", "4a", 0, 0, 0], ["N", "4b", 0.5, 0.5, 0.5], ["N", "24d", 0, 0.25, 0.25]], "relaxed_in": "r²SCAN", "starting_structure": "an ordered model of a disordered alloy, made by putting other elements into a structure from the Materials Project or the Crystallography Open Database and relaxing it with the learned potential PET-OMat"}, "values": {"binding_energy_from_the_fermi_level_eV": 283.68, "binding_energy_shift_eV": -0.72, "initial_state_part_eV": 0.4, "screening_part_eV": -1.12, "counted_from": "the Fermi level", "reference_counted_from": "the Fermi level"}, "ground_state": {"method": "r²SCAN", "program": "our DFT code", "energy_above_hull_meV_per_atom": 325, "magnetic_order": "none"}, "run_times": {"this_property": ["VASP, r²SCAN ground state with its core levels, 2 runs: 23 s (4 atoms, 7,290 k-points) and 55 s (16 atoms, 8×8×8 k-mesh) on 16 vCPUs (AMD EPYC).", "VASP, r²SCAN ΔSCF core-level binding energy from a ground state and a core-hole run, 2 runs: 4.2 min (64 atoms, 32 k-points) and 6.3 min (96 atoms, 48 k-points) on 16 vCPUs.", "Together these used 3.1 vCPU-hours.", "Its runs, timed or not, include those on its reference."]}}